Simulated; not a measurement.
{"formula": "NaTlNpBr6", "space_group": "P-31c", "property": "magnetic ground state among collinear orders", "method": {"name": "r²SCAN+rVV10", "program": "dft", "known_error": "On compounds of Ce, Yb and the actinides in our tests, it told rightly whether a magnet has a net moment or is an antiferromagnet in 29 of 41, and gave moments to 30 of 43 that have no magnetic order."}, "notes": ["The moments are spins alone, and a site's is that within a sphere whose radius is about 0.4 of its atom's shortest bond.", "A partly filled 5f shell has several states in r²SCAN, and a calculation can end in one that is up to 0.1 eV per atom above the lowest, with another gap and another ranking of the magnetic orders.", "The moments on neptunium are the spins alone, without the orbital moment, which opposes the spin and is usually as large or larger. The real moments on neptunium, and their order, may be quite different, or they may vanish.", "r²SCAN puts the filled 5f levels of neptunium too high and the empty ones too low, so the real gap may be much wider than r²SCAN's, as it was by 1.5 to 2 eV in our tests of three dioxides. The ground state leaves out spin–orbit coupling, which may narrow its gap."], "caution": "Some of these results are doubtful; see the notes after them.", "values": {"magnetic_order": "ferromagnetic", "kind_of_order_is_decided_in_this_method": false, "net_moment_μB_per_formula_unit": 3.0, "magnetisation_T": 0.11, "site_moments_μB": {"Np": 2.98}, "list_of_orders": [{"order": "spins opposed in 2/3 of the Np–Np pairs at 7.40 Å and half at 8.00 Å", "energy_meV_per_magnetic_atom": -538}, {"order": "spins opposed in 2/3 of the Np–Np pairs at 7.40 Å and 2/3 at 8.00 Å", "energy_meV_per_magnetic_atom": -373}, {"order": "spins opposed in 2/3 of the Np–Np pairs at 7.40 Å and 1/3 at 8.00 Å", "energy_meV_per_magnetic_atom": -373}, {"order": "spins opposed in none of the Np–Np pairs at 7.40 Å and all at 8.00 Å", "energy_meV_per_magnetic_atom": -259}, {"order": "parallel spins", "energy_meV_per_magnetic_atom": 0}]}, "structure": {"cell": {"a": 7.396, "c": 13.522}, "sites": [["Na", "2c", "1/3", "2/3", 0.25], ["Tl", "2b", 0, 0, 0], ["Np", "2d", "2/3", "1/3", 0.25], ["Br", "12i", 0.0165, 0.3754, 0.6311]], "relaxed_in": "r²SCAN+rVV10", "starting_structure": "a calculated one from the Alexandria database"}, "ground_state": {"method": "r²SCAN+rVV10", "program": "dft", "energy_above_hull_meV_per_atom": 22}, "notes_on_the_results": {"notes": ["By their coarse meshes of k-points, the list's energies can be several meV off.", "The magnetic order is undecided, since the lowest states are too close to rank with confidence. One of them has opposed spins and no net moment, and the values are for another.", "This is the lowest state found from seven collinear starts. The list's distances and energies, per Np, are from rougher runs with fewer k-points, on the structure relaxed from parallel spins. With the full k-points, and relaxed only where that promised a gain, the best other state lies 0.3 meV per Np higher. The list leaves out further states, from +11.4 up. In the list, the state at −259 is a metal.", "The rougher runs and the final ones disagree by far more than their k-points explain, so they probably reached different fillings of the orbitals. So the differences from parallel spins in the list aren't couplings of the spins, and the order is in doubt.", "Its bands and formation energy have no values with spin–orbit coupling, since the further runs for that didn't find the crystal's gap again, even without the coupling.", "The sizes of their spin moments in μB with the coupling, and in brackets without it, are: Np 2.83 (3.05), net 2.88 (3.00) per formula unit."]}}